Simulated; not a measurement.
{"formula": "AlH2P3O10·2H2O", "space_group": "P2/c", "property": "Bader charges", "method": {"name": "r²SCAN+rVV10, with Bader's analysis of the density", "program": "our DFT code", "known_error": "In our tests on over 100 crystals, our DFT code's and VASP's mean charges of an element differed by 0.01 e in the median, and by about 0.3 e at most, in perchlorates, where our DFT code's match a calculation with all the electrons."}, "notes": ["Sites are numbered by element in the order of the structure's list, and are given only where an element's atoms differ by 0.05 e or more.", "A Bader charge is not an oxidation state: in a salt it's usually smaller, and in an alloy it also counts how the atoms share the space.", "Our own script averages the atoms' charges, and gives any maximum of the density on a bond between two like atoms of a non-metal or metalloid to those atoms.", "The remaining notes are on the crystal's structure and ground state.", "A real form can lie above another if it is made at high pressure or temperature. DFT can also misrank two forms, as r²SCAN puts rutile above anatase, and hcp Co above bcc.", "The gap in r²SCAN+rVV10 is typically 20 to 30% too narrow, by our tests."], "values": {"mean_charges_e": {"Al": 2.63, "H": 0.65, "P": 3.9, "O": -1.52}, "charges_of_unlike_sites_e": {"H1": 0.64, "H2": 0.69, "H3": 0.63, "O1": -1.6, "O2": -1.6, "O3": -1.61, "O4": -1.6, "O5": -1.49, "O6": -1.22}, "mean_basin_volumes_Å3": {"Al": 3.1, "H": 1.8, "P": 2.8, "O": 16.3}}, "structure": {"cell": {"a": 7.781, "b": 4.854, "c": 11.622, "beta": 96.88}, "sites": [["Al", "2a", 0, 0, 0], ["H", "4g", 0.2995, 0.0876, 0.3762], ["H", "4g", 0.4946, 0.3707, 0.1339], ["H", "4g", 0.4755, 0.0565, 0.8627], ["P", "2e", 0, 0.759, 0.25], ["P", "4g", 0.2244, 0.4949, 0.0968], ["O", "4g", 0.0711, 0.0807, 0.8548], ["O", "4g", 0.1487, 0.4381, 0.718], ["O", "4g", 0.1429, 0.3091, 0.5062], ["O", "4g", 0.1917, 0.1953, 0.0723], ["O", "4g", 0.4206, 0.4493, 0.623], ["O", "4g", 0.4107, 0.1131, 0.3481]], "relaxed_in": "r²SCAN+rVV10", "starting_structure": "a measured one from the Crystallography Open Database"}, "ground_state": {"method": "r²SCAN+rVV10", "program": "our DFT code", "energy_above_hull_meV_per_atom": 9, "magnetic_order": "none"}, "notes_on_the_results": {"notes": ["The remaining notes are on the crystal's structure and ground state.", "The crystal lies 9 meV per atom above another structure of this formula, one built by analogy with a form of ScH₆P₃O₁₂, in space group R3c."]}, "run_times": {"this_property": ["Our DFT code, r²SCAN+rVV10 single point with Bader charges (44 atoms, 96 k-points): 31 s on 16 vCPUs (AMD EPYC)."]}}